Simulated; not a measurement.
{"formula": "NiRh2Se4", "space_group": "C2/m", "property": "phonon-limited electrical resistivity", "method": {"name": "An attempt at harmonic phonons and their coupling to the electrons by linear response in r²SCAN, without spin–orbit coupling, and then at the Boltzmann equation, whose result our own script scales to the converged plasma energy", "program": "dft", "known_error": "In our tests it gave 0.35 to 1.6 times the measured resistivities of 37 compounds, and typically 0.85 times."}, "notes": ["Spin fluctuations are left out, and if they are strong here they would add to the resistivity.", "The remaining notes are on the crystal's structure and ground state.", "A real form can lie above another if it is made at high pressure or temperature. DFT can also misrank two forms, as r²SCAN puts rutile above anatase, and hcp Co above bcc.", "Without a U, r²SCAN can turn an insulating sulfide or selenide with moments into a metal, as r²SCAN did GaV₄S₈ in our tests, though most such metals had no gap in HSE06 either.", "r²SCAN can give a metal moments that are too large, or that the real one lacks, and can choose the wrong order."], "caution": "Some of these results are doubtful; see the notes after them.", "structure": {"cell": {"a": 12.594, "b": 3.683, "c": 6.402, "beta": 119.86}, "sites": [["Ni", "2a", 0, 0, 0], ["Rh", "4i", 0.2603, 0, 0.2732], ["Se", "4i", 0.1263, 0, 0.4543], ["Se", "4i", 0.3699, 0, 0.0309]], "relaxed_in": "r²SCAN", "starting_structure": "a measured one from the Crystallography Open Database"}, "values": {"resistivity_300K_microohm_cm": null}, "ground_state": {"method": "r²SCAN", "program": "dft", "energy_above_hull_meV_per_atom": 49, "magnetic_order": "antiferromagnetic"}, "notes_on_the_results": {"notes": ["No value is given. The ground state has moments, which a run in PBEsol didn't keep, and this calculation is of the crystal without them.", "The run's numbers follow all the same. They may be far off.", "The DFT code relaxed the crystal again in r²SCAN, where its volume is 2.6% smaller and its cell's proportions change by 2%. Linear response gave its harmonic phonons and their coupling to the electrons, on a mesh that stands for a supercell 11 Å wide. The electrons' smearing of 0.4 eV, with which the phonons were calculated, can hide a weak charge-density wave. For the sums over the Fermi surface, the phonons and their coupling were interpolated onto a much denser mesh.", "By the Boltzmann equation, phonons give a perfect crystal 64.1 μΩ cm at 300 K, as the inverse of its mean conductivity. Its principal values are 53.2 at 6° to a, 60.6 along b and 86.7 at 35° to c.", "Carriers, in r²SCAN: a plasma energy of 3.39 eV, 0.59 states per eV per atom at the Fermi level, and a root mean square speed of 0.37 × 10⁶ m/s. The plasma energy is a root mean square over directions. Its principal values are 2.84 at 31° to c, 3.42 along b and 3.84 at 2° to a. The density of states is averaged over much less than 0.1 eV, and a mean over that range differs from it.", "Scattering: λ = 0.58, and λ_tr = 0.66 with each collision counted by how much it turns the current. Half of λ_tr comes from phonons under 12.8 meV. The lifetime, by Drude's formula, is 6.64 fs.", "In μΩ cm, the resistivity is 1207 λ_tr over the square of the plasma energy in eV, times 0.97 for how fully 300 K excites the phonons, and times 0.96 for the rest: the current favours the states that scatter least, and the bands change within kT of the Fermi level. With only the temperature and the phonons' excitation changed, as in Ziman's formula, it rises by 0.353% per K at 300 K, and falls to 11.4 μΩ cm at 77 K, where that formula errs high. Half of the resistivity at 77 K comes from phonons under 12.0 meV.", "The mean free path, weighted by the current, is 2.97 nm. That is so short that a real crystal's resistivity would begin to saturate, below this value. A square wire 8 nm wide along a, the best of three directions at right angles, would have 68.7 μΩ cm, if its walls scatter every electron diffusely. Wires in other directions may differ: in our two tests on cubic metals, they gave up to 7% more in NiAl, and about twice as much in ReO₃.", "By Drude's formula, the resistivity is scaled from the plasma energy on the Fermi surface's mesh to the converged one. The mean free path isn't scaled, and its change with the mesh isn't given. With an eighth of the points on the mesh for the Fermi surface, the resistivity comes out within 1%, and the wire's differs by 1%. The full mesh's density of states is within 3% of the converged one. The phonons' own mesh wasn't refined. At q = (0.5, 0.5, 0), q = (0.5, 0.5, −0.5), q = (1, 0, 0) and q = (1, 0, −0.5) in the reciprocal axes of the cell that is given, where a distortion would double the primitive cell, the phonons are merely interpolated, so an instability there could be missed.", "The remaining notes are on the crystal's structure and ground state.", "The crystal lies 49 meV per atom above another structure of this formula, one built by analogy with a form of NiRh₂S₄, in space group Fd-3m.", "A non-collinear magnetic order, of which none was calculated, is likely to be lower."]}, "run_times": {"this_property": ["r²SCAN single point (7 atoms, 72 k-points): 7 s on 4 vCPUs (AMD EPYC).", "r²SCAN single point (7 atoms, 784 k-points): 12 s on 16 vCPUs (AMD EPYC).", "r²SCAN relaxation (7 atoms, 288 k-points, 6 steps): 14 s on 16 vCPUs (AMD EPYC).", "r²SCAN DFPT electron–phonon coupling with its ground state, Boltzmann resistivity and Eliashberg equations (7 atoms, 270 k-points, 10-point q-mesh, 5,120-point fine k- and q-mesh): 69 min on 60 vCPUs (Intel Xeon).", "Together these used 69 vCPU-hours."]}}